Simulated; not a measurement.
{"formula": "TmFe4B", "space_group": "P6/mmm", "property": "Bader charges", "method": {"name": "r²SCAN, with Bader's analysis of the density", "program": "our DFT code", "known_error": "In our tests on ten compounds of lanthanides with 4f in the core, our DFT code's charge on the lanthanide was 0.03 to 0.08 e higher than VASP's, and no other element's differed by more."}, "notes": ["Sites are numbered by element in the order of the structure's list, and are given only where an element's atoms differ by 0.05 e or more.", "A Bader charge is not an oxidation state: in a salt it's usually smaller, and in an alloy it also counts how the atoms share the space.", "Our own script averages the atoms' charges, and gives any maximum of the density on a bond between two like atoms of a non-metal or metalloid to those atoms.", "Electrons between the atoms, as in an electride, count as an atom's unless the density has a maximum there.", "The remaining notes are on the crystal's structure and ground state.", "Tm is calculated as trivalent, with its 4f electrons held in the core, so their moment and levels are left out. Its PAW file is pslibrary's, regenerated with an added f projector that was set by agreement with VASP.", "r²SCAN puts the magnetic metals Cr, Fe and Co too low in energy beside many of their compounds, so one that has been made can seem unstable, most of all where that element is among its competing phases.", "r²SCAN can give a metal moments that are too large, or that the real one lacks, and can choose the wrong order."], "structure": {"cell": {"a": 5.026, "c": 7.032}, "sites": [["Tm", "1a", 0, 0, 0], ["Tm", "1b", 0, 0, 0.5], ["Fe", "2c", "1/3", "2/3", 0], ["Fe", "6i", 0.5, 0, 0.285], ["B", "2d", "1/3", "2/3", 0.5]], "relaxed_in": "r²SCAN", "starting_structure": "a calculated one from the Materials Project"}, "values": {"mean_charges_e": {"Tm": 1.56, "Fe": -0.18, "B": -0.85}, "charges_of_unlike_sites_e": {"Fe1": -0.26, "Fe2": -0.15}, "mean_basin_volumes_Å3": {"Tm": 14.5, "Fe": 13.2, "B": 9.6}}, "ground_state": {"method": "r²SCAN", "program": "our DFT code", "energy_above_hull_meV_per_atom": 21, "magnetic_order_without_4f_moments": "ferromagnetic"}, "run_times": {"this_property": ["Our DFT code, r²SCAN single point with Bader charges (12 atoms, 700 k-points, spin-polarised): 26 s on 16 vCPUs (AMD EPYC)."]}}